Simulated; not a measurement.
{"step": "CH3C(C)CH3* → CH3C(C)CH2* + H*", "face": "W(110)", "about": "Part of a network of reactions for the thermal atomic layer deposition of W on itself. The slab was cut from the crystal at rev-vdW-DF2's lattice (a = 3.172 Å), and is 6.7 Å thick, with its lowest 50% of atoms held. In rev-vdW-DF2's tests of this slab with Cl, CO and an adatom, a finer k-mesh than the energies' moved an energy of adsorption by up to 0.04 eV (2.1%), a wider cell (where the site was the same) by 0.010 eV (0.5%), and more held layers by 0.02 eV (0.8%), where the percentages are of those energies' mean size.", "method": "Plane-wave PAW DFT in our DFT code. rev-vdW-DF2 made the structures and vibrations, from starts that learned potentials proposed, and r²SCAN+rVV10, optB88-vdW and RPBE are single points on those structures. optB88-vdW is close kin to rev-vdW-DF2, so their agreement shows little, and RPBE has no dispersion, so it binds large fragments too weakly. A star marks what is adsorbed. Each fragment is alone in its cell on a clean face, where a film that grows is crowded and rough. Energies are electronic, with no zero-point energy unless they say so. The slab is W64, with its lowest 32 atoms held, in a cell of 1.14 nm² by 25 Å, with a dipole correction. Its k-mesh is 3×3 for structures and 3×3 for energies, which are extrapolated from a Gaussian smearing of 0.2 eV. Each energy had a search for lower electronic states. rev-vdW-DF2's also tested for a magnet, and the other methods have spin only where it found one. Wavenumbers are with the slab held still, so by the reduced mass the stretch of a bond to one of its atoms is too low, by up to about half where that atom is much the lighter. Reactants and products are each at their lowest found, and apart, from runs that aren't among those timed here. Atoms count as bonded within 1.22 times the sum of their covalent radii plus 0.1 Å, and hollows of different stacking aren't told apart.", "search": "The learned potential PET-MAD began 18 scans and 40 guesses with the bonds half made, and refined the lowest, which it also tried at 24 other places. Another learned potential climbed from 32 copies of the lowest tops. DFT tried 4 of the lowest paths, and a lower one may exist. Moves between sites and conformers are taken to be faster than the step. One calculator jumped between all these structures, which is the likely cause of any warning on its trajectory's energy.", "known_errors": ["Against 15 barriers of small molecules on Ru, Rh, Ir and NiAl, derived from measurements (three are those of functionals that match molecular beams, one of them RPBE), the mean absolute error was 0.41 eV (46% of the mean size) in rev-vdW-DF2, 0.50 (55%) in r²SCAN+rVV10, 0.35 (39%) in optB88-vdW and 0.16 (18%) in RPBE. On average rev-vdW-DF2 put the 7 from the gas 0.56 eV (77%) too low, the 5 splittings on the surface 0.29 eV (31%) too low and the 3 recombinations 0.28 eV (22%) too high. In rev-vdW-DF2, 29 differences between them of over 0.2 eV (0.87 on average) were 58% off, and 86% had the right sign. So rev-vdW-DF2 missed our pass mark (0.2 eV and 25%, with differences under 50% off and 85% right in sign). RPBE met it. Trends between faces are barely tested. No measured case had a halogen, a precursor or a large ligand, or was on Mo or a silicide.", "A random 162 steps were searched again on PET-MAD alone, about three times as hard and from another seed. In rev-vdW-DF2 its top was over 0.1 eV lower (about 14% of a typical barrier) in 24, and that much higher in 11. Only 10 of the lower ones were converged saddles that lead to the products, and those were at most 0.5 eV lower.", "As a test of the program alone, VASP made r²SCAN+rVV10 single points on the same structures for 1099 steps of smaller fragments without spin. Its barriers differed from our DFT code's by a mean 0.004 eV (0.6% of their mean size), and by at most 0.03."], "outcome": "The top is a saddle that was converged on DFT's forces, with a negative curvature along its mode. DFT relaxations from its two sides gave the structures before and after it. Those could stop at 0.05 eV/Å, so either may be a shelf and no true minimum.", "top_above_the_reactants_eV": {"rev-vdW-DF2": 0.48, "r²SCAN+rVV10": 0.4, "optB88-vdW": 0.57, "RPBE": 0.63, "range": "0.23 eV, 44% of their mean size (0.17 eV without RPBE)"}, "reaction_energy_eV": {"rev-vdW-DF2": -0.7, "r²SCAN+rVV10": -0.88, "optB88-vdW": -0.57, "RPBE": -0.53, "range": "0.35 eV, 52% of their mean size (0.31 eV without RPBE)", "signs": "agree"}, "rates": {"about": "By transition-state theory, at kT/h over the highest in free energy of the top and the two sides, with no tunnelling, diffusion or count of equivalent paths. Where two fragments meet, a constant is per site, and is to be multiplied by both coverages. The adsorbate's atoms vibrate harmonically on a rigid slab, with imaginary modes and those under 50 cm⁻¹ raised to that, which understates the entropy of what is loosely bound.", "°C": [200, 300, 400], "forward": {"rev-vdW-DF2_zero_point_change_to_the_top_eV": -0.13, "rev-vdW-DF2_prefactor_over_the_top_at_300_°C_per_s": "2.3e+12", "log10_rate_constant_per_s": {"rev-vdW-DF2": [8.7, 9.3, 9.8], "r²SCAN+rVV10": [9.4, 10.0, 10.4], "optB88-vdW": [7.6, 8.5, 9.1], "RPBE": [7.1, 8.0, 8.7], "range": [2.3, 2.0, 1.7], "range_without_RPBE": [1.8, 1.5, 1.3]}}, "backward": {"rev-vdW-DF2_zero_point_change_to_the_top_eV": -0.01, "rev-vdW-DF2_prefactor_over_the_top_at_300_°C_per_s": "1.7e+13", "log10_rate_constant_per_s": {"rev-vdW-DF2": [0.7, 3.0, 4.5], "r²SCAN+rVV10": [-0.4, 2.0, 3.7], "optB88-vdW": [1.1, 3.2, 4.8], "RPBE": [0.9, 3.1, 4.7], "range": [1.5, 1.2, 1.1], "range_without_RPBE": [1.5, 1.2, 1.1]}}}, "in_rev-vdW-DF2": {"apart": {"CH3C(C)CH3*": "C to 3 W; C to 1 W", "CH3C(C)CH2*": "C to 3 W; C to 1 W; C to 2 W; H to 1 W", "H*": "H to 3 W"}, "along_the_path": {"before": {"eV_against_the_top_on_the_structures_mesh": -0.48, "parting_C7–H10_Å": 1.1, "bonded": "C to 3 W; C to 1 W"}, "top": {"eV_against_the_top_on_the_structures_mesh": 0.0, "parting_C7–H10_Å": 1.44, "bonded": "C to 3 W; C to 1 W (×2); H to 2 W"}, "after": {"eV_against_the_top_on_the_structures_mesh": -0.45, "parting_C7–H10_Å": 2.3, "bonded": "C to 3 W; C to 1 W (×2); H to 3 W"}}, "at_the_top": {"bonds_to_the_slab_Å": {"C1–W(s)": [2.07, 2.16, 2.25], "C2–W(s)": [2.31], "C7–W(s)": [2.52], "H10–W(s)": [1.94, 2.15]}, "own_bonds_Å": {"C1–C2": 1.43, "C2–C3": 1.51, "C2–C7": 1.46}, "bader_charge_e": -1.16, "bader_charges_e": {"C1": -0.9, "C2": -0.11, "C3": 0.02, "C7": -0.12}, "work_function_eV": {"clean": 5.02, "with_it": 4.38}, "d_band_centre_of_the_bonded_atoms_when_clean_eV": 0.0, "largest_move_of_a_slab_atom_Å": 0.17, "wavenumbers_cm-1": "877i 87 132 183 208 242 324 369 468 499 551 600 834 940 977 987 1045 1092 1247 1302 1355 1372 1401 1422 1437 2789 2927 2977 3014 3066", "structure_Å": "C1 0.00 0.00 1.37; C2 1.04 0.38 2.27; C3 1.88 -0.63 3.02; H4 2.01 -1.57 2.45; H5 2.87 -0.23 3.28; H6 1.36 -0.93 3.95; C7 1.20 1.79 2.56; H8 2.04 2.06 3.21; H9 0.28 2.37 2.74; H10 1.61 2.59 1.43; W(s) 1.50 1.15 0.14; W(s) -0.40 -1.53 0.03; W(s) -1.32 1.10 0.06; W(s) 0.51 3.73 -0.02"}}, "run_times": ["a search for a fragment's poses with the learned potential PET-MAD (74 atoms): 682 s on 16 vCPUs (Intel Xeon).", "a search for a step's saddles with the learned potential PET-MAD (74 atoms): 858 s on 16 vCPUs (AMD EPYC).", "rev-vdW-DF2 search for a saddle and its ends in our DFT code, with the learned potential PET-MAD choosing the steps, 2 runs (74 atoms): 1,572 to 3,504 s each on 16 vCPUs (Intel Xeon).", "rev-vdW-DF2 relaxation of a slab in our DFT code (64 atoms): 78 s on 16 vCPUs (Intel Xeon).", "rev-vdW-DF2 single point on a slab in our DFT code, with a search for lower electronic states, 3 runs (64 to 74 atoms): 122 to 322 s each on 16 vCPUs (AMD EPYC, Intel Xeon).", "r²SCAN+rVV10 single point on a slab in our DFT code, with a search for lower electronic states, 2 runs (64 to 74 atoms): 151 to 205 s each on 16 vCPUs (AMD EPYC).", "optB88-vdW single point on a slab in our DFT code, with a search for lower electronic states, 2 runs (64 to 74 atoms): 45 to 54 s each on 16 vCPUs (AMD EPYC).", "RPBE single point on a slab in our DFT code, with a search for lower electronic states, 2 runs (64 to 74 atoms): 29 to 45 s each on 16 vCPUs (AMD EPYC).", "searches for saddles and their ends with a learned potential, and not DFT (74 atoms): 29 s on one shared H100.", "rev-vdW-DF2 force constants of an adsorbate by finite differences in our DFT code, 2 runs (74 atoms): 824 to 1,595 s each on 16 vCPUs (AMD EPYC, Intel Xeon)."]}